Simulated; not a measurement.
{"formula": "Ag2HgSiS4", "space_group": "Pmn2_1", "property": "point defect", "of": {"defect": "Ag vacancy"}, "method": {"name": "DD-RSH-CAM supercell at one k-point, with the atoms held where r²SCAN left them after a search in PBEsol, and corrected for its size", "program": "VASP 6.6.1, with our DFT code for the band gap and the permittivities, and pydefect 0.10.1 for the correction"}, "notes": ["Charges from +1 to −1 were calculated, in a supercell of 48 atoms whose images lie 9.7 Å apart. There, at one mean-value k-point, away from Γ, VASP relaxed eight defect structures with PBEsol, and then, with r²SCAN, the best at each charge that the defect held. A relaxation stops, often at its first step in the second functional, once it is predicted to gain under 4 meV more in the first or 8 meV in the second, and that gain is counted. One that runs out of steps may have up to 50 meV left. The size correction (after Kumagai and Oba) uses a static permittivity of 9.7 to 16.7 by axis.", "VASP then ran DD-RSH-CAM on three of the defect's structures and on the perfect cell, with the atoms held. Those are the states that were stable in r²SCAN or might become so, and the hybrid hasn't tested any other charge. The valence-band top is the perfect cell's highest level, moved by r²SCAN's step from its k-point to the true top, and the gap of 2.1 eV is DD-RSH-CAM's by our DFT code. These values leave out spin–orbit coupling, which hardly changes the ground state's gap. DD-RSH-CAM's share of exact exchange falls from 100% at short range to 15% at long range, which is the inverse of the crystal's electronic permittivity, and is half way between at 0.4 Å.", "Only the nearest neighbours are listed, so longer bonds may be left out.", "The remaining notes are on the crystal's structure and ground state.", "r²SCAN puts Cu's and Ag's filled d levels too high, so such a compound's gap is typically 0.6 to 1.1 eV too narrow, and can close."], "structure": {"cell": {"a": 7.665, "b": 7.04, "c": 6.636}, "sites": [["Ag", "4b", 0.2412, 0.1707, 0], ["Hg", "2a", 0, 0.3673, 0.4858], ["Si", "2a", 0, 0.6756, 0.9825], ["S", "2a", 0, 0.3913, 0.8726], ["S", "2a", 0, 0.6852, 0.3037], ["S", "4b", 0.2252, 0.827, 0.8778]], "relaxed_in": "r²SCAN", "starting_structure": "a guess, made by putting other elements into another crystal's structure, and relaxing or resizing it with learned potentials"}, "values": {"host_band_gap_eV": 2.08, "stable_charges": [1, -1], "transition_levels": [{"charges": "+1/-1", "above_valence_band_eV": 0.41, "below_conduction_band_eV": 1.67}]}, "ground_state": {"method": "r²SCAN", "program": "our DFT code", "energy_above_hull_meV_per_atom": 0, "magnetic_order": "none"}, "notes_on_the_results": {"notes": ["As the Fermi level rises through the gap, the defect's charge goes from +1 to −1. (+1/−1) lies 0.41 eV above the valence-band top and 1.67 eV below the conduction-band bottom. It takes more than one electron at once (negative U), and there the charge 0 lies 0.31 eV higher.", "Counting from the valence-band top, the study from r²SCAN's energies, in HSE06's gap of 1.7 eV, has (+1/0) at 0.05 eV; (0/−1) shallow, about 0.074 eV from the valence-band top by a hydrogen-like model. That puts (+1/0) 1.61 eV below HSE06's conduction-band bottom.", "At a charge of −1, its 4 nearest S (at first 2.52 to 2.58 Å away) move about 0.15 Å inwards. At a charge of +1, one Ag atom nearby moves 1.2 Å, and then has 3 S at 2.47 to 2.83 Å and 1 Ag at 2.96 Å, while one other Ag atom moves 0.7 Å away from the site, and two S have formed a bond of 2.10 Å."], "on_the_method": {"known_error": "This sort of defect wasn't checked systematically, but donors' levels deeper than 0.1 eV were 0.4 eV from measured ones on average, and anion vacancies' 0.2 eV."}}, "run_times": {"this_property": ["Our DFT code, r²SCAN DFPT permittivity and Born charges with their ground state (16 atoms, 72 k-points, 294-point k-mesh for the density and further k-points of its own for the field's response): 2.4 min on 16 vCPUs (AMD EPYC).", "Our DFT code, RPA@r²SCAN dielectric matrix at one q-point with its ground state (16 atoms, 2 k-points, 1,494 empty bands, 150 eV screening cutoff): 44 s on 16 vCPUs (AMD EPYC).", "Our DFT code, DD-RSH-CAM single point (16 atoms, 54 k-points): 3.5 min on 16 vCPUs (AMD EPYC).", "Our DFT code, r²SCAN single point (16 atoms, 36 k-points): 14 s on 4 vCPUs (AMD EPYC).", "Our DFT code, HSE06 single point (16 atoms, 54 k-points): 2.8 min on 16 vCPUs (AMD EPYC).", "Our DFT code, r²SCAN single point with band energies (16 atoms, 54 k-points, bands at 4 k-points): 20 s on 4 vCPUs (AMD EPYC).", "Our DFT code, r²SCAN DFPT Γ-point phonons, permittivity and Born charges with their ground state (16 atoms, 72 k-points, 294-point k-mesh for the density and further k-points of its own for the field's response): 4.0 min on 16 vCPUs (AMD EPYC).", "Our DFT code, r²SCAN DFPT Γ-point phonons with their ground state (16 atoms, 250 k-points): 3.8 min on 16 vCPUs (AMD EPYC).", "pydefect, finite-size charge corrections, 10 runs: 2 to 3 s each on 4 vCPUs, summing to 22 s.", "Its runs, timed or not, include those on the perfect crystal, and the semilocal search for the defect's structures."]}}